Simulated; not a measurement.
{"formula": "Gd6IrO12", "space_group": "R-3", "property": "dielectric response", "method": {"name": "r²SCAN finite displacements for the vibrations and the Born charges, by forces and Berry phases, and PBEsol+U (U = 2.5 eV on Ir) perturbation theory for the electronic permittivity, at 0 K, in its magnetic order", "program": "dft", "known_error": "In our tests on magnetic insulators, nearly all with a U, PBEsol's electronic permittivity on its own structures was typically 17% above the measured one (17 crystals, whose mean errors ran from 5 to 40%), and in CrN, where it stood in as it does here, both permittivities were about 35% above those of one measured film, but no tested crystal had a moment on a 4d or 5d metal."}, "notes": ["The indices and the reflectance, at normal incidence, hold well below the gap and above the vibrations, and the polarisability is by Clausius and Mossotti's relation. A single permittivity is a mean over directions, and the single index and the reflectance follow from the mean electronic permittivity. The principal indices are listed lowest first, and the birefringence is their spread.", "Tensors have x along a and y in the plane of a and b, and a Born tensor is that of the atom at its site's listed position, with a row for each direction of the field. An element's sites are numbered in the structure's order.", "The listed frequencies are harmonic, at Γ and transverse, with each degenerate set given once. Stability away from Γ wasn't calculated.", "The values leave out spin–orbit coupling.", "The remaining notes are on the crystal's structure and ground state.", "With spin–orbit coupling a gap in r²SCAN is usually too narrow, so it needn't be nearer the real one than the gap without.", "The magnetic orders were compared without spin–orbit coupling, which is strong on Ir, and can change which is lowest.", "r²SCAN can choose the wrong magnetic order, or give one to a crystal that really has none."], "caution": "Some of these results are doubtful; see the notes after them.", "structure": {"cell": {"a": 9.893, "c": 9.457}, "sites": [["Gd", "18f", 0.0447, 0.2558, 0.6451], ["Ir", "3a", 0, 0, 0], ["O", "18f", 0.0345, 0.2247, 0.4019], ["O", "18f", 0.0418, 0.1839, 0.8904]], "relaxed_in": "r²SCAN", "starting_structure": "a guess, made by putting other elements into another crystal's structure, and relaxing or resizing it with learned potentials"}, "values": {"static_permittivity": 21.5, "electronic_permittivity": 6.6, "ionic_permittivity": 14.9, "refractive_index": 2.57, "principal_refractive_indices": [2.546, 2.546, 2.615], "birefringence": 0.069, "reflectance_below_the_gap": 0.193, "electronic_polarisability_Å3_per_formula_unit": 41.5, "static_permittivity_tensor": [[22.3, 0, 0], [0, 22.3, 0], [0, 0, 20.0]], "electronic_permittivity_tensor": [[6.48, 0, 0], [0, 6.48, 0], [0, 0, 6.84]], "born_charges_e": [{"site": "Gd", "mean": 4.13, "tensor": [[4.23, 0.33, -0.38], [0.29, 4.08, -0.34], [-0.48, 0.27, 4.08]]}, {"site": "Ir", "mean": 7.02, "tensor": [[7.46, -0.18, 0], [0.18, 7.46, 0], [0, 0, 6.14]]}, {"site": "O1", "mean": -2.76, "tensor": [[-2.99, -0.2, -0.15], [-0.16, -2.68, 0.1], [-0.03, -0.18, -2.6]]}, {"site": "O2", "mean": -2.54, "tensor": [[-1.84, 0.72, -0.29], [0.66, -3.28, 1.02], [-0.45, 1.28, -2.5]]}], "infrared_active_frequencies_cm-1": [97, 111, 137, 142, 170, 187, 268, 282, 327, 329, 358, 369, 392, 398, 473, 527, 564, 566], "permittivity_that_each_adds": [0.08, 1.04, 3.25, 0.76, 0.45, 0.0, 0.26, 2.07, 2.9, 0.91, 1.56, 0.1, 0.22, 0.54, 0.14, 0.28, 0.12, 0.27], "other_optical_frequencies_cm-1": [86, 109, 119, 127, 165, 190, 227, 229, 322, 334, 361, 371, 397, 437, 506, 541, 616, 696], "highest_polar_longitudinal_frequency_cm-1": 628}, "ground_state": {"method": "r²SCAN", "program": "dft", "energy_above_hull_meV_per_atom": 0, "magnetic_order": "antiferromagnetic"}, "notes_on_the_results": {"notes": ["Perturbation theory here doesn't take r²SCAN with spin, so the electronic permittivity is PBEsol+U's, on the same structure. HSE06 gave no electronic permittivity. One of its runs stopped before its end. So PBEsol stood in for HSE06, with a U of 2.5 eV on Ir. In our tests PBEsol+U's value was 8 to 34% above HSE06's in seven magnets, and 81% in one with a narrow gap, so it doesn't compare well with another crystal's in HSE06.", "Of the 14.9 that the ions add to the mean permittivity, 3.25 comes from the vibration at 137 cm⁻¹ (kinetic energy 38% Gd, 36% Ir and 25% O), 2.90 from that at 327 cm⁻¹ (90% O) and 2.07 from that at 282 cm⁻¹ (90% O). The lowest vibration that adds 0.1 or more is at 111 cm⁻¹ (81% Gd and 14% Ir), and adds 1.04. The polar vibrations' mean frequency, weighted by what each adds and taken over inverse squares, is 193 cm⁻¹.", "The lowest optical vibration's kinetic energy is 95% Gd, and the highest one's 100% O.", "With so narrow a gap the electronic permittivity can be far off.", "The structure's symmetry forbids piezoelectricity.", "For comparison, the crystal was relaxed again and calculated wholly in PBEsol, with a U of 2.5 eV on Ir. Its volume there is 2.2% smaller. That gives a mean electronic permittivity of 7.01 and a static one of 21.9, with the lowest vibration at 85 cm⁻¹. That relaxation, and any run in PBEsol with phonons or Berry phases, count in this record's times, but not in its values.", "The remaining notes are on the crystal's structure and ground state.", "The ground state's band edges weren't searched for again with spin–orbit coupling, so its gap with that may be too wide.", "Without a U, the gap in r²SCAN of a compound with moments on an open d shell can be several times too narrow."]}, "run_times": {"this_property": ["r²SCAN finite-difference Γ-point phonons with their ground state (38 atoms, 50 k-points, spin-polarised): 50 min on 16 vCPUs (AMD EPYC).", "r²SCAN single point with Berry-phase polarisation, 20 runs (38 atoms, 5×5×5 k-mesh, spin-polarised): 5.2 to 19 min each on 16 vCPUs (AMD EPYC), summing to 5.4 h.", "HSE06 single point (38 atoms, 3×3×3 k-mesh, spin-polarised): 13 min on 16 vCPUs (AMD EPYC).", "HSE06 DFPT permittivity and Born charges with their ground state, unfinished (38 atoms, 3×3×3 k-mesh, spin-polarised): 10 h on 32 vCPUs (AMD EPYC).", "PBEsol+U single point (38 atoms, 3×3×3 k-mesh, spin-polarised): 41 s on 4 vCPUs (AMD EPYC).", "PBEsol+U single point, 3 runs (38 atoms, spin-polarised): from 28 s (96 k-points) to 34 s (80 k-points) on 16 vCPUs (AMD EPYC), summing to 92 s.", "PBEsol+U single point with band energies, 5 runs (38 atoms, 80 k-points, spin-polarised): from 50 s (bands at 19 k-points) to 78 s (bands at 48 k-points) on 16 vCPUs (AMD EPYC), summing to 5.6 min.", "PBEsol+U DFPT permittivity and Born charges with their ground state (38 atoms, 50 k-points, 72-point k-mesh for the field's response in a reduced basis, spin-polarised): 15 min on 32 vCPUs (AMD EPYC).", "PBEsol+U relaxation (38 atoms, 50 k-points, spin-polarised, 6 steps): 97 s on 16 vCPUs (AMD EPYC).", "PBEsol+U DFPT Γ-point phonons, permittivity and Born charges with their ground state (38 atoms, 80 k-points, 96-point k-mesh for the field's response in a reduced basis, spin-polarised): 5.1 h on 32 vCPUs (Intel Xeon).", "Together these used 598 vCPU-hours."]}}